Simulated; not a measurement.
{"formula": "AgBi3O2(PO4)2", "space_group": "P1", "property": "point defect", "of": {"defect": "Cl on O's site", "site": ["O", "1a", 0.8249, 0.3502, 0.0138]}, "method": {"name": "r²SCAN supercell at one k-point, searched from several starting structures in PBEsol, corrected for its size, and set against HSE06's band edges", "program": "VASP 6.6.1, with our DFT code for the band edges and the permittivity, and pydefect 0.10.1 for the correction"}, "notes": ["The band edges are HSE06's, by our DFT code, 3.7 eV apart. Aligned by the mean electrostatic potential, HSE06's valence-band top lies 0.85 eV below r²SCAN's, and its conduction-band bottom 0.29 eV above r²SCAN's, whose gap is 2.58 eV with the supercell's settings. These values leave out spin–orbit coupling, which narrows the ground state's gap by 0.46 eV. Unless it is said below, a deep level stays put while those edges move, so its depth changes by that edge's shift.", "Only the nearest neighbours are listed, so longer bonds may be left out.", "The remaining notes are on the crystal's structure and ground state.", "r²SCAN puts Cu's and Ag's filled d levels too high, so such a compound's gap is typically 0.8 to 1.5 eV too narrow, and can close.", "With spin–orbit coupling a gap in r²SCAN is usually too narrow, so it needn't be nearer the real one than the gap without."], "caution": "Some of these results are doubtful; see the notes after them.", "structure": {"cell": {"a": 5.673, "b": 6.636, "c": 6.885, "alpha": 105.64, "beta": 109.56, "gamma": 99.34}, "sites": [["Ag", "1a", 0, 0, 0], ["Bi", "1a", 0.18, 0.5857, 0.072], ["Bi", "1a", 0.4304, 0.1922, 0.7336], ["Bi", "1a", 0.7499, 0.4104, 0.327], ["P", "1a", 0.3911, 0.6506, 0.6555], ["P", "1a", 0.8098, 0.9665, 0.4295], ["O", "1a", 0.2112, 0.6411, 0.4251], ["O", "1a", 0.2132, 0.5123, 0.7303], ["O", "1a", 0.3527, 0.3189, 0.064], ["O", "1a", 0.5036, 0.8876, 0.8157], ["O", "1a", 0.5965, 0.0818, 0.4408], ["O", "1a", 0.6054, 0.5406, 0.6436], ["O", "1a", 0.6696, 0.7254, 0.2754], ["O", "1a", 0.8249, 0.3502, 0.0138], ["O", "1a", 0.9751, 0.0839, 0.3334], ["O", "1a", 0.9912, 0.9746, 0.6555]], "relaxed_in": "r²SCAN", "starting_structure": "a guess, made by putting other elements into another crystal's structure, and relaxing or resizing it with learned potentials"}, "values": {"stable_charges": null, "transition_levels": null, "formation_energy_with_fermi_level_at_valence_band_top_eV": null, "formation_energy_with_fermi_level_in_mid_gap_eV": null}, "ground_state": {"method": "r²SCAN", "program": "our DFT code", "energy_above_hull_meV_per_atom": 5, "magnetic_order": "none"}, "notes_on_the_results": {"notes": ["Charges from +1 to −1 were calculated, in a supercell of 80 atoms whose images lie 10.8 Å apart. There, at one mean-value k-point, away from Γ, VASP relaxed 14 defect structures with PBEsol, and then, with r²SCAN, the best at each charge that the defect held. A relaxation stops, often at its first step in the second functional, once it is predicted to gain under 4 meV more in the first or 8 meV in the second, and that gain is counted. One that runs out of steps may have up to 50 meV left. The size correction (after Kumagai and Oba) uses a static permittivity of 17 to 32 by axis. Of three sites it is on the one that is lowest at a charge of +1, by 1.75 and 1.92 eV in PBEsol. Its other charges were started only there, and on another site its levels may differ. Of the ten sites that O has, only three were calculated.", "The defect's levels aren't settled, since at a charge of −1 the whole cell rearranged. Started from the same rearrangement, the perfect supercell gains nothing that matters in PBEsol, so the rearrangement is the defect's own, and reaches too far for this cell.", "The study goes on without counting those runs of the defect, so none of the numbers below is settled. That leaves no calculated state at a charge of −1, though one there may be stable. It may lie far lower, so any formation energy below may be far too high, and any charge beyond those that were calculated is a guess. As the Fermi level rises through the gap, the defect's charge goes from +1 to 0. (+1/0) lies 2.92 eV above the valence-band top and 0.81 eV below the conduction-band bottom. A missing state could only deepen the donor level.", "At a charge of +1, it has 3 Bi at 2.62 to 2.81 Å, 1 Ag at 2.76 Å and 5 O at 2.87 to 3.08 Å, where O had 3 Bi at 2.18 to 2.28 Å, 1 Ag at 2.66 Å and 5 O at 2.80 to 3.12 Å, and lies 0.3 Å off the site. At a charge of 0, with one unpaired electron and 53% of the atoms' spin on one Bi, it has 3 Bi at 2.66 to 2.83 Å, 1 Ag at 2.79 Å and 7 O at 2.97 to 3.23 Å, where O had 3 Bi at 2.18 to 2.28 Å, 1 Ag at 2.66 Å and 6 O at 2.80 to 3.17 Å, and lies 0.4 Å off the site, and one Bi atom has moved 0.8 Å away from the defect's site.", "Formation energy, not settled: 3.00 eV with the Fermi level in mid-gap (1.14 eV at the valence-band top and 4.05 eV at the conduction-band bottom), with chemical potentials, counted from the elements at 0 K, of −2.02 eV for Cl and −0.52 eV for O, in equilibrium with elemental Ag, solid AgBi₆O₄(PO₄)₄ (structure by analogy), solid Bi₃O₃(PO₄) (structure by analogy), solid BiPO₄ from the Materials Project and solid Bi₉O₁₀(PO₄)₂Cl. By these energies the crystal can't form from O₂ at 1000 K and 1 bar (−1.10 eV for O), so, of the growths that its competing phases allow, the one that needs the least of that gas is taken, whether or not it is the best. These energies put the crystal 5 meV per atom above its competing phases of other formulas, which is within the functional's error, so it is taken as level with them, which narrows the chemical potentials' range or fixes them.", "At a charge of 0 the defect can capture a hole from the valence-band top, which frees 2.92 eV. Its luminescence isn't settled, since its levels aren't, so these numbers are only for information. The atoms then move, by 7.9 amu^½ Å in mass-weighted distance, and give 1.29 eV to phonons, so the emission peaks at 1.63 eV. Of that relaxation, 0.30 eV is the correction for the cell's size, mostly for the ions' polarisation beyond it. The motion and its forces are only those within the cell. By the forces that set off that motion, the phonons' mean energy is 38 meV, and so the Huang–Rhys factor is 34. That makes the band 0.52 eV wide at half its height in the cold, and 0.66 eV at 300 K. The two states' parabolas cross 0.51 eV up, which is the classical barrier to capture without light. Any error in HSE06's gap passes into these energies.", "These further numbers aren't settled. A state at a charge of −1 isn't counted, since the whole cell rearranged. If it is counted, then by r²SCAN's own states, at +1, 0 and −1, (+1/−1) lies 0.96 eV below the conduction-band bottom."], "on_the_method": {"known_error": "Twenty donors' levels were 0.15 eV from measured ones on average, but the seven deeper than 0.1 eV were 0.4 off and the worst 1.4; formation energies were 0.5 eV off for Schottky and Frenkel pairs, nearly all in halides, and a like calculation of neutral oxygen vacancies was 0.8 eV off."}}, "run_times": {"this_property": ["Our DFT code, r²SCAN single point (16 atoms, 48 k-points): 19 s on 4 vCPUs (AMD EPYC).", "Our DFT code, HSE06 single point with band energies (16 atoms, 48 k-points, bands at 3 k-points): 3.0 min on 16 vCPUs (AMD EPYC).", "Our DFT code, r²SCAN single point with band energies (16 atoms, 100 k-points, bands at 4 k-points): 12 s on 16 vCPUs (AMD EPYC).", "Our DFT code, r²SCAN DFPT Γ-point phonons, permittivity and Born charges with their ground state (16 atoms, 80 k-points, further k-points of its own for the field's response): 92 s on 16 vCPUs (AMD EPYC).", "pydefect, finite-size charge corrections, 15 runs: 2 to 3 s each on 4 vCPUs (AMD EPYC), summing to 44 s.", "Its runs, timed or not, include those on the perfect crystal, and any on an element, but not those behind its hull of competing phases."]}}